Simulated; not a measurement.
{"formula": "EuB6", "space_group": "Pm-3m", "property": "the elastic constants, and the bulk, shear and Young's moduli, in a hybrid", "method": {"name": "small strains in a hybrid, starting from the crystal as relaxed in HSEsol", "program": "dft", "run_in": "HSEsol", "in_general": "The crystal is strained slightly along each independent direction, in the hybrid that relaxed it and its own magnetic order. Each cell's atoms are relaxed on a coarse k-mesh, and r²SCAN's change of stress on a fine one corrects for that, except in a magnetic or correlated insulator, or where a strain nearly closes r²SCAN's gap. The moduli are Hill's means at 0 K. The DFT code relaxes the crystal and each strained cell's atoms, and gives the stresses. Our own scripts combine them and fit the constants."}, "caution": "Some of these results are doubtful; see the notes after them.", "structure": {"cell": {"a": 4.146}, "sites": [["Eu", "1a", 0, 0, 0], ["B", "6f", 0.2027, 0.5, 0.5]], "relaxed_in": "HSEsol", "starting_structure": "a measured one from the Crystallography Open Database"}, "values": {"bulk_modulus_in_GPa": 159, "shear_modulus_in_GPa": 117, "Young's_modulus_in_GPa": 282}, "notes_on_the_results": {"notes": ["The DFT code strained the relaxed crystal in HSEsol. Its largest moment is 6.86 μB. Its stresses are corrected for a coarse k-mesh by runs of r²SCAN. r²SCAN has next to no gap there, so that correction is rough.", "Elastic constants in GPa (atoms relaxed under strains of about 2%): C₁₁ = 459, C₁₂ = 9.4, C₄₄ = 73.5.", "A polycrystal, by Hill's mean: bulk modulus 159 GPa, shear modulus 117 GPa, Young's modulus 282 GPa, Poisson's ratio 0.20.", "With 500 k-points on the coarse mesh in place of 256, the bulk and shear moduli are 157 and 118 GPa, and single strains' stiffnesses move by up to 2%.", "Held at the hybrid's lattice and not its own, and with its atoms relaxed, r²SCAN gives a bulk modulus of 160 GPa and a shear modulus of 117 GPa."], "on_the_method": {"caveats": ["The DFT code strained the relaxed crystal in HSEsol. Its largest moment is 6.86 μB. Its stresses are corrected for a coarse k-mesh by runs of r²SCAN.", "r²SCAN has next to no gap there, so that correction is rough.", "With 500 k-points on the coarse mesh in place of 256, the bulk and shear moduli are 157 and 118 GPa, and single strains' stiffnesses move by up to 2%."]}}, "run_times": {"this_calculation": ["r²SCAN relaxation in a fixed cell for the elastic constants, 3 runs (7 atoms, 16×16×16 k-mesh, spin-polarised): from 29 s (3 steps) to 97 s (5 steps) on 16 vCPUs (AMD EPYC), summing to 3.3 min.", "HSEsol relaxation in a fixed cell for the elastic constants, 3 runs (7 atoms, 256 k-points, spin-polarised): from 30 s (1 step) to 2.9 min (4 steps) on 16 vCPUs, summing to 6.1 min.", "r²SCAN single point for the elastic constants, 6 runs (7 atoms, spin-polarised): from 7 s (256 k-points) to 41 s (16×16×16 k-mesh) on 4 vCPUs (Intel Xeon), summing to 1.9 min.", "r²SCAN single point for the elastic constants, 2 runs (7 atoms, 16×16×16 k-mesh, spin-polarised): 30 to 40 s each on 16 vCPUs.", "HSEsol single point for the elastic constants, 2 runs (7 atoms, 500 k-points, spin-polarised): 72 s to 1.9 min each on 16 vCPUs (AMD EPYC).", "Together these used 3.8 vCPU-hours."]}}